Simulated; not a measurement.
{"formula": "Mn4FeGa", "space_group": "C2/m", "property": "magnetic ground state among collinear orders", "method": {"name": "r²SCAN", "program": "dft", "known_error": "On metals of V to Ni other than oxides and halides in our tests, it told rightly whether a magnet has a net moment or is an antiferromagnet in 82 of 96, made strong magnets' net moments 14% too large on average, and gave moments to 13 of 22 that have no magnetic order. Its competing phases and elements may have used one too. Put on one zero, their energies agreed within 0.13 meV per atom in nine of ten, but about one magnetic run in fifty ended in another state."}, "notes": ["The moments are spins alone, and a site's is that within a sphere whose radius is about 0.4 of its atom's shortest bond.", "A label such as Mn1 counts that element's sites, in the structure's order.", "r²SCAN puts the magnetic metals Cr, Fe and Co too low in energy beside many of their compounds, so one that has been made can seem unstable, most of all where that element is among its competing phases.", "r²SCAN can give a metal moments that are too large, or that the real one lacks, and can choose the wrong order.", "r²SCAN's large moments on Mn made several metals' volumes over 5% too large in our tests."], "caution": "Some of these results are doubtful; see the notes after them.", "values": {"magnetic_order": "antiferromagnetic", "kind_of_order_is_decided_in_this_method": true, "net_moment_μB_per_formula_unit": 0.0, "site_moments_μB": {"Mn1": [3.36, -3.36], "Mn2": [3.42, -3.42], "Fe": [2.3, -2.3], "Ga": [0.12, -0.12]}, "list_of_orders": [{"order": "the ground state's order (spins opposed in all of the Mn1–Mn1 pairs at 2.54 Å, none of the Fe–Mn2 pairs at 2.55 Å, none of the Fe–Mn1 pairs at 2.56 Å and all of the Mn2–Mn2 pairs at 2.68 Å)", "energy_meV_per_magnetic_atom": -227}, {"order": "spins opposed in all of the Mn1–Mn1 pairs at 2.54 Å, half of the Fe–Mn2 pairs at 2.55 Å, half of the Fe–Mn1 pairs at 2.56 Å and all of the Mn2–Mn2 pairs at 2.68 Å", "energy_meV_per_magnetic_atom": -160}, {"order": "spins opposed in all of the Mn1–Mn1 pairs at 2.54 Å, none of the Fe–Mn2 pairs at 2.55 Å, none of the Fe–Mn1 pairs at 2.56 Å and none of the Mn2–Mn2 pairs at 2.68 Å", "energy_meV_per_magnetic_atom": -147}, {"order": "parallel spins", "energy_meV_per_magnetic_atom": 0}, {"order": "Fe opposed to Mn (spins opposed in none of the Mn1–Mn1 pairs at 2.54 Å, all of the Fe–Mn2 pairs at 2.55 Å, all of the Fe–Mn1 pairs at 2.56 Å and none of the Mn2–Mn2 pairs at 2.68 Å) (2.8 μB on Fe)", "energy_meV_per_magnetic_atom": 44}]}, "structure": {"cell": {"a": 9.092, "b": 3.158, "c": 5.88, "beta": 108.75}, "sites": [["Mn", "4i", 0.3341, 0, 0.1586], ["Mn", "4i", 0.3351, 0, 0.6772], ["Fe", "2a", 0, 0, 0], ["Ga", "2c", 0, 0, 0.5]], "relaxed_in": "r²SCAN", "starting_structure": "a calculated one from the Alexandria database"}, "ground_state": {"method": "r²SCAN", "program": "dft", "energy_above_hull_meV_per_atom": 4}, "notes_on_the_results": {"notes": ["By their coarse meshes of k-points, the list's energies can be several meV off.", "The crystal's relaxation moved far from the starting structure.", "Spins are opposed in all of the Mn1–Mn1 pairs at 2.54 Å and in none of the Fe–Mn2 pairs at 2.55 Å. The spins form (100) layers 1.5 Å apart, three up and three down.", "This is the lowest state found from 44 collinear starts. The list's distances and energies, per Mn or Fe atom, are from rougher runs with fewer k-points, on one structure close to the final one. With the two compared states relaxed and with the full k-points, this state lies 171 meV per Mn or Fe atom below parallel spins. The list leaves out further states, from −108 up."]}}